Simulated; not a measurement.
{"formula": "Li4Ce3YSe8", "space_group": "R-3m", "property": "electric field gradients and quadrupole couplings", "method": {"name": "r²SCAN", "program": "dft", "known_error": "In our tests on 74 crystals, none a known magnet or with a U, 83 quadrupole couplings lay typically 10% from the measured ones, but small ones can be far off, and in four salts with nearly degenerate d orbitals Fe's Mössbauer splittings were mostly 1.6 to 3 times too large."}, "notes": ["The gradients are for atoms at rest. Vzz is the tensor's principal value of largest size. A coupling is the size of eQVzz/h, for the isotope's tabulated quadrupole moment Q (Stone, IAEA, INDC(NDS)-0833, 2021). A site's number counts its element's sites in the structure's order.", "Spin–orbit coupling is left out, which can move the gradients at and beside Ce. In our tests it moved some heavy elements' by next to nothing, and Bi's in Bi₂Se₃ by over half.", "The gradients are those of the magnetic state, whose order, uneven filling of the orbitals or slight distortion can give a site a gradient or an asymmetry that the structure's symmetry forbids. Where it makes a site's atoms differ, the largest is given. An NQR line leaves out the hyperfine field of that order, which would split it.", "The remaining notes are on the crystal's structure and ground state.", "r²SCAN leaves the 4f electron of trivalent Ce at the Fermi level, which can make an insulator a metal. A partly filled 4f shell has several states in r²SCAN, and a calculation can end in one that is up to 0.1 eV per atom above the lowest.", "Beside the open 4f shell of trivalent Ce, Eu or Yb, the gap in r²SCAN usually opens at the 4f levels, and was 4 to 8 times too narrow in our tests on five oxides.", "r²SCAN can choose the wrong magnetic order, or give one to a crystal that really has none."], "caution": "The crystal's structure or ground state is in some doubt; see the notes after the results.", "values": {"sites": {"Li1": {"Vzz_1e21_V_per_m2": 0.025, "asymmetry": 0.0, "Vzz_axis": "along c", "isotope": "7Li", "quadrupole_coupling_size_MHz": 0.024, "highest_NQR_line_MHz": 0.012}, "Li2": {"Vzz_1e21_V_per_m2": 0.021, "asymmetry": 0.1, "Vzz_axis": "at 62° to its shortest bond (to Se)", "isotope": "7Li", "quadrupole_coupling_size_MHz": 0.02, "highest_NQR_line_MHz": 0.01}, "Ce": {"Vzz_1e21_V_per_m2": null}, "Y": {"Vzz_1e21_V_per_m2": 0.67, "asymmetry": 0.0}, "Se1": {"Vzz_1e21_V_per_m2": 0.035, "asymmetry": 0.0}, "Se2": {"Vzz_1e21_V_per_m2": 3.02, "asymmetry": 0.06}}}, "structure": {"cell": {"a": 8.409, "c": 19.528}, "sites": [["Li", "3a", 0, 0, 0], ["Li", "9e", 0.5, 0, 0], ["Ce", "9d", 0.5, 0, 0.5], ["Y", "3b", 0, 0, 0.5], ["Se", "6c", 0, 0, 0.2531], ["Se", "18h", 0.1623, 0.8377, 0.5851]], "relaxed_in": "r²SCAN", "starting_structure": "a calculated one from the Alexandria database"}, "ground_state": {"method": "r²SCAN", "program": "dft", "energy_above_hull_meV_per_atom": 7, "magnetic_order": "ferromagnetic", "kind_of_order_is_decided_in_this_method": false}, "notes_on_the_results": {"notes": ["In 10²¹ V/m², Vzz comes out as +2.59 (asymmetry 0.06) at Ce. That isn't given as a value, since the f shell may be partly filled, and this calculation can't be relied on for which of its orbitals are filled.", "The remaining notes are on the crystal's structure and ground state.", "The magnetic order is undecided, since the lowest states are too close to rank with confidence.", "The gap depends on the order: in r²SCAN and on the same k-points, another state, with opposed spins and no net moment, has a gap that is 0.07 eV wider."]}, "run_times": {"this_property": ["r²SCAN single point with electric field gradients (16 atoms, 98 k-points, spin-polarised): 55 s on 16 vCPUs (Intel Xeon)."]}}